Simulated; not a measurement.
{"formula": "ScInO3", "space_group": "P6_3/mmc", "property": "Bader charges", "method": {"name": "r²SCAN, with Bader's analysis of the density", "program": "our DFT code", "known_error": "In our tests on over 100 crystals, our DFT code's and VASP's mean charges of an element differed by 0.01 e in the median, and by about 0.3 e at most, in perchlorates, where our DFT code's match a calculation with all the electrons."}, "notes": ["A Bader charge is not an oxidation state: in a salt it's usually smaller, and in an alloy it also counts how the atoms share the space.", "Our own script averages the atoms' charges, and gives any maximum of the density on a bond between two like atoms of a non-metal or metalloid to those atoms.", "The remaining notes are on the crystal's structure and ground state.", "The gap in r²SCAN is typically 20 to 30% too narrow, by our tests."], "caution": "The crystal's structure or ground state is in some doubt; see the notes after the results.", "structure": {"cell": {"a": 3.434, "c": 12.532}, "sites": [["Sc", "2c", "1/3", "2/3", 0.25], ["In", "2a", 0, 0, 0], ["O", "2b", 0, 0, 0.25], ["O", "4f", "1/3", "2/3", 0.0814]], "relaxed_in": "r²SCAN", "starting_structure": "a calculated one from the Alexandria database"}, "values": {"mean_charges_e": {"Sc": 2.07, "In": 1.96, "O": -1.34}, "mean_basin_volumes_Å3": {"Sc": 8.9, "In": 12.2, "O": 14.3}}, "ground_state": {"method": "r²SCAN", "program": "our DFT code", "energy_above_hull_meV_per_atom": 89, "magnetic_order": "none"}, "notes_on_the_results": {"notes": ["The remaining notes are on the crystal's structure and ground state.", "Another structure of this formula, one from OQMD in space group R-3, lies 52 meV per atom below the crystal."]}, "run_times": {"this_property": ["Our DFT code, r²SCAN single point with Bader charges (10 atoms, 363 k-points): 8 s on 4 vCPUs (AMD EPYC)."]}}